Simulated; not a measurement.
{"material": "amorphous SiO₂/largely crystalline HfO₂ with an oxide layer of Mg", "family": "dipole layers between amorphous silica and largely crystalline hafnia", "design": {"dopant": "Mg", "codopant": null, "share": 50}, "added_cations_1e14_per_cm2": {"Mg": 7.26}, "method": "Learned potentials made this structure. NEP89 quenched the two films, and PET-MAD relaxed them, and then, with every mass set to 25 u, melted the middle of the stack at 5000 K, held it at 3200 K for 4.5 ps, cooled it to 1400 K in 9 ps and then to 100 K, and relaxed it. r²SCAN at 500 eV (PAW, Γ point, dipole correction) then relaxed it for up to 12 steps, towards 0.12 eV/Å. Atoms tagged 0 stayed where the potentials put them, and those tagged 2 moved as one body. A threshold shift is the vacuum step of a blank, which is the same stack with a layer of HfO₂, less this stack's.", "check_against_measurements": "This method missed its check: for six elements, differences between mean shifts were 0.32 V off, where 0.25 was allowed and predicting no change gives 0.44. That supports a large change's direction, and not its size. The other quantities are unchecked.", "limits": "There is no silicon channel, gate metal or fixed charge, and the layer was put at the interface by hand. The potentials have no explicit long-range electrostatics. PET-MAD's energies favour large dipoles more than r²SCAN's do, so it probably exaggerates differences between layers. The slab's free faces can set its gap.", "note": "This is one small glass. Its step scatters by about 0.8 V from glass to glass, so only the mean of many is a prediction. A state's shares are as the DFT code divides it among the atoms, and another division would give other shares.", "caution": "Some of these results are doubtful; see the notes after them.", "zero_of_the_shifts": "The blank only adds HfO₂ to HfO₂, which should shift nothing, yet its vacuum step lies 0.26 ± 0.05 V from that of the stack with no layer, for an unknown cause. So the zero of these shifts is unsure by about that much, and those from the blank were mostly more negative than the measured ones.", "threshold_shift_of_all_cells_V": {"mean": -0.404, "standard_error": 0.085, "cells": 128, "mean_from_the_stack_with_no_layer": -0.139}, "r2SCAN": {"vacuum_step_hafnia_less_silica_eV": -2.101, "slab_gap_eV": 3.142, "highest_filled_state_shares": {"O": 0.95, "Si": 0.04, "Hf": 0.0, "Mg": 0.01}, "lowest_empty_state_shares": {"O": 0.38, "Si": 0.0, "Hf": 0.62, "Mg": 0.0}, "threshold_shift_V": 1.133, "largest_force_left_eV_per_angstrom": 0.096, "dopants": {"Mg": {"effective_coordination_number": 4.59, "oxygen_bond_angstrom": 2.061, "share_of_its_oxygens_on_Si": 0.61, "share_of_its_oxygens_on_Hf": 0.5}}, "Si_O_Si_bridges": 41, "oxygens_on_one_Si": 14, "O_O_bonds": 0}, "structure_from_the_learned_potentials": {"cell_angstrom": [10.5, 10.5, 28.0], "elements": "O O O Si O O Si O O Si Si Si O O Si Si O Si O Si O Si Si Si O O Si O Si O O O Si Si O O Si O O Si O O Si O O O O O O O O O O Si O Si Si O O Si O O O O O O O O Si O O O O Hf Hf O O O O O O O O Hf Hf O O Hf O O O Hf O O O O Hf Hf O O O O Hf O Hf O O O Hf O Hf Hf O O O O O Hf Hf Hf O O O Hf Hf O O Hf O Hf O O O Hf O Hf O O O O Hf O Hf O Mg Mg O O O Mg O O Mg Mg O Mg O Mg Mg O", "tags": "0110111100111100010000100000110111010111101111010000110011100111100010102121122122212112121111111122221112222122121112211221221112222211211222111111111111111111", "positions_angstrom": [[9.99, 1.163, 5.435], [6.854, 1.245, 10.948], [5.658, 0.154, 13.288], [6.334, 0.602, 7.224], [10.466, 8.542, 9.383], [8.359, 2.862, 12.364], [7.068, 2.817, 11.34], [1.126, 8.944, 11.535], [8.33, 4.993, 7.927], [7.31, 4.896, 9.191], [10.39, 1.674, 9.375], [4.114, 8.611, 9.803], [7.62, 9.08, 10.612], [10.41, 2.866, 10.527], [10.016, 8.405, 7.815], [2.273, 7.023, 7.045], [2.165, 5.665, 6.146], [7.63, 7.487, 11.011], [5.89, 4.426, 8.511], [10.462, 2.546, 6.224], [2.137, 4.033, 8.216], [7.879, 7.685, 6.001], [4.091, 4.133, 11.888], [8.198, 4.75, 6.31], [9.816, 9.944, 7.314], [5.176, 10.099, 6.672], [4.969, 8.501, 6.894], [7.59, 0.715, 6.206], [6.357, 4.254, 15.47], [7.288, 6.389, 9.855], [8.616, 7.689, 7.439], [3.16, 3.205, 12.742], [10.005, 2.886, 12.125], [0.551, 5.618, 13.889], [2.608, 6.528, 8.57], [7.72, 3.702, 10.152], [9.007, 10.452, 5.989], [10.406, 4.194, 13.191], [3.486, 4.574, 10.436], [7.635, 0.133, 10.041], [2.995, 0.001, 12.999], [3.49, 7.952, 6.45], [4.807, 7.034, 12.128], [8.915, 7.077, 11.87], [9.078, 0.787, 9.766], [2.3, 0.248, 17.051], [8.546, 9.016, 5.238], [1.246, 6.7, 12.953], [6.987, 0.029, 8.589], [0.841, 7.789, 7.094], [8.214, 6.169, 5.467], [1.482, 3.083, 5.863], [4.221, 7.222, 10.651], [4.424, 9.927, 12.532], [6.249, 7.796, 6.156], [5.566, 3.624, 7.112], [2.261, 5.151, 9.449], [6.45, 7.154, 12.168], [1.063, 0.577, 9.676], [2.477, 4.132, 6.631], [10.492, 2.224, 7.806], [5.656, 3.504, 11.761], [4.652, 9.752, 10.888], [2.64, 9.103, 9.36], [4.35, 5.609, 12.759], [5.664, 2.043, 7.424], [4.088, 3.887, 6.484], [4.992, 8.235, 8.483], [1.209, 9.501, 10.042], [6.736, 4.058, 6.063], [0.967, 5.531, 10.267], [9.41, 3.754, 5.88], [3.494, 0.19, 20.749], [1.183, 2.107, 17.012], [2.082, 5.447, 21.234], [7.778, 1.971, 19.106], [8.727, 9.769, 16.798], [8.703, 1.948, 22.713], [8.705, 8.944, 22.714], [8.161, 7.115, 17.163], [0.967, 0.197, 20.948], [6.218, 3.698, 20.949], [0.645, 8.948, 22.76], [9.327, 7.168, 18.782], [9.998, 0.196, 22.341], [10.211, 5.356, 18.712], [0.299, 7.35, 17.04], [2.083, 8.947, 21.234], [4.776, 1.937, 18.376], [8.704, 5.448, 22.716], [1.104, 1.744, 15.144], [3.85, 6.938, 18.697], [5.279, 5.399, 15.831], [5.706, 2.812, 15.11], [7.459, 4.72, 14.378], [7.518, 8.206, 14.956], [6.833, 8.843, 16.988], [3.552, 0.429, 18.622], [8.746, 7.191, 20.756], [3.453, 8.945, 22.707], [8.746, 0.192, 20.757], [0.644, 1.948, 22.761], [9.382, 8.063, 15.631], [2.953, 8.872, 18.711], [1.885, 8.717, 16.617], [6.219, 0.199, 20.948], [3.493, 3.694, 20.75], [0.965, 3.697, 20.946], [4.746, 7.197, 22.335], [2.766, 6.74, 17.046], [7.334, 8.948, 21.241], [2.081, 1.948, 21.233], [5.443, 7.613, 17.696], [5.892, 1.947, 22.762], [2.349, 5.406, 19.126], [5.87, 10.459, 16.401], [1.56, 5.326, 15.143], [4.746, 0.196, 22.334], [9.998, 3.696, 22.34], [1.157, 5.34, 17.268], [2.46, 3.698, 17.17], [0.968, 7.196, 20.947], [6.219, 7.198, 20.95], [8.697, 3.677, 18.455], [4.746, 3.697, 22.334], [5.893, 5.447, 22.762], [10.193, 9.0, 19.033], [6.482, 1.044, 14.867], [4.944, 5.201, 18.686], [7.333, 1.948, 21.24], [3.451, 1.945, 22.704], [3.453, 5.448, 22.705], [0.646, 5.446, 22.76], [9.998, 7.196, 22.339], [0.374, 9.31, 15.035], [9.006, 0.073, 18.676], [3.495, 7.193, 20.749], [7.357, 4.049, 16.85], [10.214, 3.791, 16.718], [8.743, 3.695, 20.757], [7.334, 5.448, 21.242], [5.893, 8.949, 22.762], [3.785, 3.623, 18.71], [7.709, 5.41, 19.15], [9.002, 3.552, 15.009], [1.957, 8.669, 13.33], [10.129, 1.669, 18.161], [2.831, 8.193, 15.076], [9.688, 6.331, 14.548], [0.321, 7.052, 11.222], [2.284, 1.907, 19.108], [7.443, 9.103, 19.014], [3.493, 6.226, 15.173], [2.122, 1.742, 13.363], [0.165, 1.575, 12.769], [6.49, 5.822, 17.62], [4.274, 8.301, 12.988], [10.125, 0.674, 14.466], [7.839, 6.512, 13.622], [8.398, 1.562, 14.894]]}, "structure_after_r2SCAN": {"cell_angstrom": [10.5, 10.5, 28.0], "elements": "O O O Si O O Si O O Si Si Si O O Si Si O Si O Si O Si Si Si O O Si O Si O O O Si Si O O Si O O Si O O Si O O O O O O O O O O Si O Si Si O O Si O O O O O O O O Si O O O O Hf Hf O O O O O O O O Hf Hf O O Hf O O O Hf O O O O Hf Hf O O O O Hf O Hf O O O Hf O Hf Hf O O O O O Hf Hf Hf O O O Hf Hf O O Hf O Hf O O O Hf O Hf O O O O Hf O Hf O Mg Mg O O O Mg O O Mg Mg O Mg O Mg Mg O", "tags": "0110111100111100010000100000110111010111101111010000110011100111100010102121122122212112121111111122221112222122121112211221221112222211211222111111111111111111", "positions_angstrom": [[9.99, 1.163, 5.435], [6.808, 1.217, 10.901], [5.745, -0.087, 13.218], [6.334, 0.602, 7.224], [10.443, 8.508, 9.389], [8.396, 2.694, 12.297], [7.069, 2.769, 11.318], [1.098, 8.882, 11.545], [8.33, 4.993, 7.927], [7.31, 4.896, 9.191], [10.393, 1.601, 9.327], [4.093, 8.531, 9.789], [7.612, 9.058, 10.639], [10.44, 2.814, 10.432], [10.016, 8.405, 7.815], [2.273, 7.023, 7.045], [2.165, 5.665, 6.146], [7.617, 7.456, 10.993], [5.89, 4.426, 8.511], [10.462, 2.546, 6.224], [2.137, 4.033, 8.216], [7.879, 7.685, 6.001], [4.081, 4.039, 11.846], [8.198, 4.75, 6.31], [9.816, 9.944, 7.314], [5.176, 10.099, 6.672], [4.969, 8.501, 6.894], [7.59, 0.715, 6.206], [6.404, 3.887, 15.287], [7.272, 6.403, 9.804], [8.616, 7.689, 7.439], [3.16, 3.099, 12.698], [10.029, 2.712, 12.002], [0.596, 5.374, 13.724], [2.608, 6.528, 8.57], [7.724, 3.73, 10.187], [9.007, 10.452, 5.989], [10.48, 3.97, 13.032], [3.474, 4.526, 10.417], [7.624, 0.1, 10.038], [3.042, -0.13, 12.969], [3.49, 7.952, 6.45], [4.798, 6.92, 12.081], [8.9, 7.004, 11.832], [9.079, 0.738, 9.779], [2.352, -0.171, 16.859], [8.546, 9.016, 5.238], [1.268, 6.529, 12.86], [6.987, 0.029, 8.589], [0.841, 7.789, 7.094], [8.214, 6.169, 5.467], [1.482, 3.083, 5.863], [4.202, 7.126, 10.614], [4.45, 9.785, 12.488], [6.249, 7.796, 6.156], [5.566, 3.624, 7.112], [2.257, 5.138, 9.436], [6.435, 7.021, 12.116], [1.063, 0.508, 9.636], [2.477, 4.132, 6.631], [10.492, 2.224, 7.806], [5.653, 3.454, 11.738], [4.674, 9.653, 10.854], [2.62, 9.036, 9.381], [4.322, 5.51, 12.748], [5.664, 2.043, 7.424], [4.088, 3.887, 6.484], [4.992, 8.235, 8.483], [1.192, 9.444, 10.051], [6.736, 4.058, 6.063], [0.949, 5.493, 10.231], [9.41, 3.754, 5.88], [3.569, -0.283, 20.521], [1.248, 1.675, 16.821], [2.157, 4.974, 21.006], [7.837, 1.515, 18.874], [8.715, 9.402, 16.587], [8.778, 1.475, 22.485], [8.78, 8.471, 22.486], [8.205, 6.702, 16.962], [1.042, -0.276, 20.72], [6.293, 3.225, 20.721], [0.72, 8.475, 22.532], [9.388, 6.746, 18.559], [10.074, -0.277, 22.113], [10.265, 4.93, 18.504], [0.331, 6.923, 16.828], [2.158, 8.474, 21.006], [4.85, 1.509, 18.193], [8.779, 4.975, 22.488], [1.135, 1.353, 14.962], [3.894, 6.475, 18.477], [5.328, 5.024, 15.662], [5.738, 2.445, 14.954], [7.487, 4.389, 14.2], [7.534, 7.83, 14.804], [6.852, 8.407, 16.792], [3.648, -0.018, 18.388], [8.821, 6.718, 20.528], [3.528, 8.471, 22.479], [8.822, -0.281, 20.529], [0.719, 1.475, 22.533], [9.426, 7.713, 15.455], [2.99, 8.421, 18.505], [1.921, 8.301, 16.495], [6.294, -0.274, 20.72], [3.568, 3.221, 20.522], [1.04, 3.224, 20.718], [4.821, 6.724, 22.107], [2.809, 6.294, 16.848], [7.409, 8.475, 21.013], [2.156, 1.475, 21.005], [5.491, 7.183, 17.531], [5.967, 1.474, 22.534], [2.405, 4.935, 18.909], [5.854, 10.046, 16.317], [1.594, 4.993, 14.952], [4.821, -0.277, 22.106], [10.074, 3.223, 22.112], [1.206, 4.906, 17.054], [2.513, 3.264, 16.934], [1.043, 6.723, 20.719], [6.294, 6.725, 20.722], [8.766, 3.234, 18.23], [4.821, 3.223, 22.106], [5.968, 4.973, 22.534], [10.277, 8.583, 18.76], [6.543, 0.686, 14.833], [4.998, 4.751, 18.486], [7.408, 1.475, 21.012], [3.526, 1.472, 22.476], [3.528, 4.975, 22.477], [0.721, 4.973, 22.532], [10.073, 6.723, 22.112], [0.416, 8.959, 14.876], [9.058, -0.344, 18.454], [3.57, 6.719, 20.521], [7.42, 3.643, 16.64], [10.26, 3.363, 16.519], [8.818, 3.222, 20.529], [7.408, 4.974, 21.014], [5.968, 8.476, 22.534], [3.838, 3.175, 18.479], [7.768, 4.95, 18.937], [9.048, 3.199, 14.807], [1.995, 8.482, 13.29], [10.196, 1.244, 17.982], [2.899, 7.845, 14.97], [9.703, 6.007, 14.378], [0.295, 6.998, 11.18], [2.372, 1.459, 18.886], [7.533, 8.624, 18.815], [3.549, 5.849, 14.947], [2.134, 1.586, 13.231], [0.184, 1.378, 12.6], [6.55, 5.4, 17.443], [4.276, 8.179, 12.939], [10.165, 0.327, 14.221], [7.836, 6.208, 13.488], [8.45, 1.2, 14.749]]}, "notes_on_the_results": {"known_limit": "The melt's height was fixed by an assumed volume for each oxide, mostly near its crystal's, so the added thickness largely repeats that input, and says little about which volumes suit a glass. Also, the blank's own HfO₂ opens about two Si–O–Si bridges a cell, and leaves about four more oxygens on one Si, so a gain in bridges against the blank needn't mean that a layer makes any. "}, "run_times": ["melt and quench of 2 cells with the learned potential PET-MAD, 64 runs (160 atoms): 1,959 to 4,689 s each on 4 vCPUs (AMD EPYC, Intel Xeon).", "r²SCAN relaxation, 128 runs (160 atoms): 95 to 532 s each on 16 vCPUs (AMD EPYC, Intel Xeon).", "HSE06 single point, 4 runs (160 atoms): 400 to 609 s each on 16 vCPUs (AMD EPYC, Intel Xeon)."]}